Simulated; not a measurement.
{"formula": "NbPd12Zn3", "space_group": "P4/mmm", "property": "optical response and colour of a metal", "method": {"name": "r²SCAN", "program": "dft", "known_error": "In our tests on 21 metals, its reflectance near 633 nm missed the measured one by 4 percentage points in the median, but by 19 to 28 in copper, TiN and AuAl₂, and in an earlier test by 38 in VN."}, "notes": ["The spectrum is that of independent particles, without local fields or spin–orbit coupling. The free electrons' damping isn't calculated, but taken as 0.1 eV. The transitions between bands are smeared by 0.1 eV, and their lifetimes, which would smooth peaks and dips, are left out.", "A reflectance is a flat surface's at normal incidence, and the colour is that of its mirror reflection in daylight. They and ε are means over polarisations. The film is free-standing and has that mean ε, and the sunlight is AM1.5G. The sphere is far smaller than the wavelength, and a value for a range is a mean over photon energy.", "The lowest plasmon is taken as the first energy at which ε₁ rises through zero with an ε₂ under 2, or under 5 if that zero is sharp."], "values": {"unscreened_plasma_energy_of_free_electrons_eV": 3.69, "least_unscreened_plasma_energy_over_polarisations_eV": 2.76, "polarisation_of_plasmon_and_onset": "across c", "lowest_plasmon_eV": null, "interband_onset_eV": null, "reflectance_percent": {"450 nm": 55, "550 nm": 66, "633 nm": 66, "650 nm": 67}, "permittivity_at_633_nm": {"ε1": -9.8, "ε2": 29}, "interband_ε2": {"0.5 eV": 80, "0.75 eV": 72, "1 eV": 39, "1.25 eV": 33, "1.5 eV": 35, "2 eV": 27, "3 eV": 16, "5 eV": 5.7}, "plasmonic_quality_−ε1/ε2_at_633_nm": 0.35, "colour_CIELAB": {"L*": 84, "a*": -2, "b*": 8, "C*": 8}, "sunlight_absorbed_by_an_opaque_piece_percent": 35, "daylight_through_a_10_nm_film_percent": 19, "width_of_hyperbolic_range_eV": 0.0, "absorption_of_a_small_sphere_in_water_um2_per_um3": {"400 to 700 nm": 14, "700 to 1350 nm": 3.9}, "mean_interband_ε2_from_800_to_2500_nm": 51}, "structure": {"cell": {"a": 3.896, "c": 15.531}, "sites": [["Nb", "1a", 0, 0, 0], ["Pd", "1c", 0.5, 0.5, 0], ["Pd", "1d", 0.5, 0.5, 0.5], ["Pd", "2h", 0.5, 0.5, 0.2502], ["Pd", "4i", 0, 0.5, 0.1246], ["Pd", "4i", 0, 0.5, 0.3762], ["Zn", "1b", 0, 0, 0.5], ["Zn", "2g", 0, 0, 0.2554]], "relaxed_in": "r²SCAN", "starting_structure": "a calculated one from the Alexandria database"}, "ground_state": {"method": "r²SCAN", "program": "dft", "energy_above_hull_meV_per_atom": 49, "magnetic_order": "none"}, "notes_on_the_results": {"notes": ["The free electrons' plasma energy is 3.69 eV (4.1 across c and 2.8 along c). The plasmon is given for light polarised across c, where the crystal conducts best. That polarisation's ε₁ first rises through zero at 1.22 eV, but with an ε₂ of 36 that is too damped to count as a plasmon. That polarisation has no plasmon up to 24 eV.", "For light polarised across c, the ε₂ of the transitions between bands is already over 1 at 0.3 eV, the lowest energy that is looked at, so no onset is given.", "The absorption of a small sphere of it in water has no strong, clear peak between 0.5 and 5 eV, but rises to 93 μm² per μm³ by 5 eV. The sphere's plasmon needs ε₁ near −3.5 and a small ε₂.", "From 1.40 eV to 1.72 eV, ε₁ is negative for one polarisation and positive for another, and that is the widest of several such stretches. But to count as hyperbolic it has to be larger in size than ε₂ in both, and no such range is 0.05 eV wide. Within that stretch it comes nearest at 1.68 eV, where ε is −3.5 + 39i across c and 3.1 + 38i along c."]}, "run_times": {"this_property": ["r²SCAN single point with independent-particle optics (16 atoms, 256 k-points, 128-point k-mesh for the optics, 272 bands, k·p interpolation between the k-points): 5.8 min on 4 vCPUs (Intel Xeon)."]}}